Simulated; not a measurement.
{"formula": "Ba2NiRuO6", "space_group": "Fm-3m", "property": "magnetocrystalline anisotropy and orbital moments", "method": {"name": "r²SCAN with spin–orbit coupling, by second variation with a local stand-in for r²SCAN's exchange–correlation kernel in the spins' response", "program": "dft", "known_error": "On 20 ferromagnetic metals in our tests, given their measured structures and orders, it had the measured easy direction for 15 and the anisotropy constant within a factor of two for 10, but another order can reverse its sign."}, "notes": ["These values belong to the calculated collinear order, which may well not be the real one, and another order would have others.", "The finest k-mesh has 343 points, with 81 empty bands and a smearing of 0.1 eV.", "By its cubic symmetry the crystal has no anisotropy of second order.", "The remaining notes are on the crystal's structure and ground state.", "r²SCAN+U can choose the wrong magnetic order, or give one to a crystal that really has none."], "caution": "The crystal's structure or ground state is in some doubt; see the notes after the results.", "values": {"anisotropy_constant_MJ_per_m3": null}, "structure": {"cell": {"a": 8.025}, "sites": [["Ba", "8c", 0.25, 0.25, 0.25], ["Ni", "4a", 0, 0, 0], ["Ru", "4b", 0.5, 0.5, 0.5], ["O", "24e", 0.2597, 0, 0]], "relaxed_in": "r²SCAN+U (U = 2.4 eV on Ni)", "starting_structure": "a calculated one from the Alexandria database"}, "ground_state": {"method": "r²SCAN+U", "program": "dft", "energy_above_hull_meV_per_atom": 21, "magnetic_order": "ferromagnetic"}, "notes_on_the_results": {"notes": ["None of the figures below is given as a value, since it is an oxide or a halide that comes out as a metal, which is often false and then spoils the anisotropy.", "Spin–orbit coupling is added to the collinear state by second variation. In r²SCAN the spin moments within atomic spheres are Ni 1.68, Ru 1.09, O 0.12 μB. This calculation leaves out the U, so its moments and gap differ from the ground state's. The net spin moment gives μ₀M = 0.36 T.", "Orbital moments within atomic spheres, in second variation, with the spins along a, and positive where parallel to the atom's spin: Ni 0.086; Ru −0.058; O −0.003 μB.", "The remaining notes are on the crystal's structure and ground state.", "Learned potentials relaxed some other structures of this formula and put them higher, and DFT didn't calculate them, so one may still be lower.", "The Ru ions lie on a symmetry axis and, by a rough count from the net moment, may have their d level partly filled. Uniform strains that split it led to no clearly lower state, but no run started from a Jahn–Teller distortion that alternates from ion to ion. So r²SCAN+U could have missed a gap that needs such a distortion, or an order of the orbitals or charges.", "The crystal comes out as a metal with its U, which suits insulators: a U favours moments, and an order of charges or orbitals that would open a gap can be missed.", "The ground state leaves out spin–orbit coupling, which is strong on Ru, and can change or remove the moments, and with them the order and any gap."]}, "run_times": {"this_property": ["r²SCAN single point with force-theorem magnetic anisotropy (10 atoms, 7×7×7 k-mesh, spin-polarised): 53 s on 4 vCPUs (Intel Xeon)."]}}